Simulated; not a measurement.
{"formula": "Zr3O3N2", "space_group": "Cmcm", "property": "point defect", "of": {"defect": "O on N's site"}, "method": {"name": "DD-RSH-CAM supercell at one k-point, with the atoms held where r²SCAN left them after a search in PBEsol, and corrected for its size", "program": "VASP 6.6.1, with our DFT code for the band gap and the permittivities, and pydefect 0.10.1 for the correction"}, "notes": ["Charges from +1 to −1 were calculated, in a supercell of 80 atoms whose images lie 10.6 Å apart. There, at one mean-value k-point, away from Γ, VASP relaxed ten defect structures with PBEsol, and then, with r²SCAN, the best at each charge that the defect held. A relaxation stops, often at its first step in the second functional, once it is predicted to gain under 4 meV more in the first or 8 meV in the second, and that gain is counted. One that runs out of steps may have up to 50 meV left. The size correction (after Kumagai and Oba) uses a static permittivity of 13 to 25 by axis.", "Only the nearest neighbours are listed, so longer bonds may be left out.", "The remaining notes are on the crystal's structure and ground state.", "The gap in r²SCAN is typically 20 to 30% too narrow, by our tests."], "caution": "Some of these results are doubtful; see the notes after them.", "structure": {"cell": {"a": 4.048, "b": 10.643, "c": 10.646}, "sites": [["Zr", "4c", 0, 0.1909, 0.25], ["Zr", "8f", 0, 0.1434, 0.5577], ["O", "4c", 0, 0.753, 0.25], ["O", "8f", 0, 0.0436, 0.1156], ["N", "8f", 0, 0.2987, 0.0789]], "relaxed_in": "r²SCAN", "starting_structure": "a calculated one from the Materials Project"}, "values": {"host_band_gap_eV": 4.81, "stable_charges": [1, 0], "further_charges_may_be_stable": true, "transition_levels": [{"charges": "+1/0", "above_valence_band_eV": null, "below_conduction_band_eV": null}]}, "ground_state": {"method": "r²SCAN", "program": "our DFT code", "energy_above_hull_meV_per_atom": 7, "magnetic_order": "none"}, "notes_on_the_results": {"notes": ["VASP then ran DD-RSH-CAM on two of the defect's structures and on the perfect cell, with the atoms held. Those are the states that were stable in r²SCAN or might become so, and the hybrid hasn't tested any other charge. The valence-band top is the perfect cell's highest level, moved by r²SCAN's step from its k-point to the true top, and the gap of 4.8 eV is DD-RSH-CAM's by our DFT code. DD-RSH-CAM's share of exact exchange falls from 100% at short range to 19% at long range, which is the inverse of the crystal's electronic permittivity, and is half way between at 0.4 Å. Where a band edge is made of d levels whose shell isn't full, DD-RSH-CAM's gap can be far too wide: by 1 to 3 eV in the monoxides from MnO to NiO (Liu et al., 2020, J. Phys.: Condens. Matter 32, 015502). In our tests it is 0.7 eV too wide in TiO₂, whose shell is empty, and in LiCoO₂, whose cobalt has no moment, it is 6.5 eV where HSE06 gives 4.2.", "As the Fermi level rises through the gap, the defect's charge goes from +1 to 0. (+1/0) isn't settled: at a charge of 0, the search for a trapped electron found only one that has at most a quarter of its orbital on any one atom, and whose depth this method can't give. It isn't known whether the defect can turn negative.", "Counting from the valence-band top, the study from r²SCAN's energies, in HSE06's gap of 4.1 eV, has (+1/0) not settled.", "At a charge of +1, it has 4 Zr at 2.17 to 2.28 Å, where N had 4 Zr at 2.13 to 2.20 Å.", "In DD-RSH-CAM some of the charge is in a band at a charge of 0, so that state is left out.", "At a charge of −1 the extra electrons spread widely from each of the search's usual starting structures that settled in PBEsol, whose conduction band lies too low. So four distorted starting structures were relaxed again at a k-point where that band lies 0.13 eV higher. None gave a settled structure with those electrons localised in the gap. A DX centre isn't ruled out.", "These further numbers aren't settled. A state at a charge of 0 isn't counted, since some of the charge is in a band. If it is counted, then by DD-RSH-CAM's own states, at +1 and 0, (+1/0) lies 0.19 eV below the conduction-band bottom. The energy of an electron in a wide orbital depends on the cell. At its one k-point, the perfect crystal's lowest empty level lies 0.31 eV above the conduction-band bottom, and the electron gains up to 0.32 eV by exchange with itself.", "Another form of this crystal is 4 meV per atom lower, so this one may be unstable to a distortion that this supercell can't hold."], "on_the_method": {"known_error": "This sort of defect wasn't checked systematically, but donors' levels deeper than 0.1 eV were 0.4 eV from measured ones on average, and anion vacancies' 0.2 eV."}}, "run_times": {"this_property": ["Our DFT code, r²SCAN DFPT permittivity and Born charges with their ground state (16 atoms, 48 k-points, further k-points of its own for the field's response): 24 s on 16 vCPUs (AMD EPYC).", "Our DFT code, RPA@r²SCAN dielectric matrix at one q-point with its ground state (16 atoms, 3 k-points, 957 empty bands, 150 eV screening cutoff): 25 s on 16 vCPUs (Intel Xeon).", "Our DFT code, DD-RSH-CAM single point (16 atoms, 24 k-points): 26 s on 16 vCPUs (AMD EPYC).", "Our DFT code, DD-RSH-CAM's screened stand-in single point with band energies (16 atoms, 24 k-points, bands at 2 k-points): 53 s on 16 vCPUs (Intel Xeon).", "Our DFT code, r²SCAN single point (16 atoms, 48 k-points): 5 s on 4 vCPUs (AMD EPYC 9R45).", "Our DFT code, HSE06 single point with band energies (16 atoms, 24 k-points, bands at 2 k-points): 43 s on 16 vCPUs (Intel Xeon).", "Our DFT code, r²SCAN single point with band energies (16 atoms, 96 k-points, bands at 4 k-points): 10 s on 4 vCPUs (AMD EPYC 9R45).", "Our DFT code, r²SCAN DFPT Γ-point phonons, permittivity and Born charges with their ground state (16 atoms, 48 k-points, further k-points of its own for the field's response): 45 s on 16 vCPUs (AMD EPYC).", "pydefect, finite-size charge corrections, 17 runs: 2 to 6 s each on 4 vCPUs (Intel Xeon), summing to 52 s.", "Its runs, timed or not, include those on the perfect crystal, and the semilocal search for the defect's structures."]}}